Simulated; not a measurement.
{"formula": "Ba8Bi4H2O", "space_group": "I4/mmm", "property": "Seebeck coefficient against doping and temperature", "of": {"carriers": "holes"}, "method": {"name": "Boltzmann equation at a constant relaxation time, on r²SCAN's bands with spin–orbit coupling and without rVV10", "program": "The DFT code and BoltzTraP2 26.3.1", "known_error": "In our tests on 18 doped crystals with gaps under 1 eV in r²SCAN, it missed 76 measured coefficients by 24 μV/K in the median, and nine in ten by under 100. Our checks add no k-points between the lines that a note describes, so a value can occasionally be off by several times what they show, above all where many bands cross near an edge, as in a supercell."}, "notes": ["The undoped values hang on the gap, and the coefficient above all on the assumption that electrons and holes have the same relaxation time. At 300 K they hold only for a perfect crystal, since a real one's defects can outnumber so few carriers.", "Each mass is that of one parabolic band with as many holes and the same conductivity or Seebeck coefficient. Those are of the holes alone, and count the undoped crystal's own among them.", "While one sign of carrier conducts, the coefficient depends on how the relaxation time changes with energy, and not on its length. The second set of values has scattering in proportion to the density of states, which in doped crystals missed measurements by more, nearly always falling short, and sometimes had the wrong sign.", "The highest power factor is sought among the dopings of 10¹⁷ to 10²¹ per cm³ that give the coefficient the carriers' own sign, and leave the Fermi level within 0.5 eV of the gap.", "Doping only moves the Fermi level in the static crystal's bands, which is crude at 10²¹ per cm³. Phonon drag and polarons are left out, and whether the crystal can be so doped or so heated isn't calculated.", "The remaining notes are on the crystal's structure and ground state.", "The ground state's two gaps alone don't show whether spin–orbit coupling has inverted the bands.", "Without spin–orbit coupling, the gap in r²SCAN+rVV10 of a compound of Pb, Bi or Po can be far wider than the real one, as it is in PbTe and Bi₂Te₃.", "With spin–orbit coupling a gap in r²SCAN+rVV10 is usually too narrow, unless the bands are inverted, so it needn't be nearer the real one than the gap without."], "caution": "Some of these results are doubtful; see the notes after them.", "values": {"net_doping_per_cm3": [1e+18, 1e+19, 1e+20, 1e+21], "seebeck_coefficient_microvolt_per_K": {"300 K": [343, 160, 53, null], "600 K": [280, 247, 97, null], "900 K": [84, 225, 138, null]}, "seebeck_coefficient_with_scattering_by_density_of_states_microvolt_per_K": {"300 K": [291, 116, 19, null], "600 K": [248, 186, 39, null], "900 K": [126, 184, 66, null]}, "seebeck_coefficient_by_axis_microvolt_per_K": {"a": {"300 K": [345, 161, 53, null], "600 K": [282, 248, 96, null], "900 K": [86, 225, 137, null]}, "c": {"300 K": [264, 75, 26, null], "600 K": [155, 225, 213, null], "900 K": [null, 242, 281, null]}}, "conductivity_over_relaxation_time_1e18_per_ohm_m_s": {"300 K": [0.11, 1.0, 7.2, null], "600 K": [0.13, 0.85, 6.5, null], "900 K": [0.54, 0.89, 5.7, null]}, "conductivity_over_relaxation_time_by_axis_1e18_per_ohm_m_s": {"a": {"300 K": [0.17, 1.5, 11, null], "600 K": [0.19, 1.3, 9.7, null], "900 K": [0.8, 1.3, 8.4, null]}, "c": {"300 K": [0.0054, 0.031, 0.12, null], "600 K": [0.0041, 0.021, 0.15, null], "900 K": [0.021, 0.029, 0.23, null]}}, "undoped_seebeck_coefficient_microvolt_per_K": {"300 K": -5, "600 K": 53, "900 K": 51}, "undoped_seebeck_coefficient_with_scattering_by_density_of_states_microvolt_per_K": {"300 K": -68, "600 K": 80, "900 K": 108}, "undoped_seebeck_coefficient_by_axis_microvolt_per_K": {"a": {"300 K": 1, "600 K": 55, "900 K": 53}, "c": {"300 K": -243, "600 K": -110, "900 K": null}}, "undoped_conductivity_over_relaxation_time_1e18_per_ohm_m_s": {"300 K": 0.0011, "600 K": 0.092, "900 K": 0.53}, "undoped_conductivity_over_relaxation_time_by_axis_1e18_per_ohm_m_s": {"a": {"300 K": 0.0016, "600 K": 0.14, "900 K": 0.78}, "c": {"300 K": 7.9e-05, "600 K": 0.0036, "900 K": 0.021}}, "undoped_carriers_of_each_sign_per_cm3": {"300 K": 4700000000000000.0, "600 K": 5.9e+17, "900 K": 4.5e+18}, "fermi_level_below_the_valence_band_top_eV": {"300 K": [-0.04, 0.03, 0.19, null], "600 K": [-0.13, -0.01, 0.17, null], "900 K": [-0.14, -0.08, 0.14, null]}, "conductivity_mass_in_electron_masses": {"300 K": [0.25, 0.28, 0.39, null], "600 K": [0.32, 0.33, 0.43, null], "900 K": [0.4, 0.4, 0.5, null]}, "seebeck_mass_in_electron_masses": {"300 K": [0.31, 0.31, 0.39, null], "600 K": [0.33, 0.34, 0.37, null], "900 K": [0.36, 0.37, 0.4, null]}, "highest_power_factor_over_relaxation_time_1e10_W_per_m_K2_s": {"300 K": 2.6, "600 K": 6.8, "900 K": 11}, "doping_at_that_power_factor_per_cm3": {"300 K": 1e+19, "600 K": 4e+19, "900 K": 9e+19}, "seebeck_coefficient_at_that_power_factor_microvolt_per_K": {"300 K": 155, "600 K": 143, "900 K": 148}, "gap_of_these_bands_eV": 0.36}, "structure": {"cell": {"a": 5.225, "c": 38.235}, "sites": [["Ba", "4c", 0, 0.5, 0], ["Ba", "4d", 0, 0.5, 0.25], ["Ba", "4e", 0, 0, 0.084], ["Ba", "4e", 0, 0, 0.3403], ["Bi", "4e", 0, 0, 0.1795], ["Bi", "4e", 0, 0, 0.4328], ["O", "2a", 0, 0, 0], ["H", "4e", 0, 0, 0.271]], "relaxed_in": "r²SCAN+rVV10", "starting_structure": "a calculated one from the Materials Project"}, "ground_state": {"method": "r²SCAN+rVV10", "program": "dft", "energy_above_hull_meV_per_atom": 6, "magnetic_order": "none"}, "notes_on_the_results": {"notes": ["The undoped crystal's own electrons and holes change the coefficient by 10 μV/K or more up to 10¹⁸ per cm³ at 600 K and up to 10¹⁹ at 900 K, and the second set's often at heavier doping and lower temperature too. Those values hang on the gap, and on giving electrons and holes the same relaxation time. r²SCAN usually makes a gap too narrow.", "The bands have a gap of 0.36 eV, against a gap of 0.86 eV without spin–orbit coupling.", "The sums count the calculated bands' states within 1.2 eV of the band edges, with BoltzTraP2's limit on the Fermi function's argument (fd._FD_XMAX) set to 60. For the second set, our script finds the mean squared velocity at each energy in bins of 0.005 meV, on up to eight randomly shifted k-meshes.", "BoltzTraP2 interpolated the bands from 278 k-points that symmetry leaves distinct, and misses further points near the edges by about 2 meV. The crystal's lattice planes lie up to 19.1 Å apart, so each k-point near a band edge was put on a line of 16 across the zone, at right angles to those planes. As a check, the sums were repeated with lines of half as many, and with a Fourier series that is smoother from one line to the next, each time with other random shifts. That changes the given tables of Seebeck coefficients and conductivities by 4% or less, with a coefficient's size taken as at least 86 μV/K and at most 500. Any that it changes by over 5%, or doesn't give, is null, as is an axis's coefficient wherever its conductivity is. So is any mass or power factor that rests on one, or itself changes by over 10%, or whose best doping isn't settled.", "A Seebeck coefficient is also null where the Fermi level would lie over 0.5 eV beyond the gap, which wasn't calculated.", "The values without an axis are for grains of all orientations side by side. It can conduct under 5% as well along c as it does at best, so the coefficient there is of little use, and a few carriers of the other sign can set it."]}, "run_times": {"this_property": ["r²SCAN single point, 2 runs (15 atoms): 10 s (25 k-points) and 22 s (81 k-points) on 4 vCPUs (AMD EPYC).", "r²SCAN single point with band energies (15 atoms, 49 k-points, bands at 33 k-points): 9 s on 16 vCPUs (AMD EPYC).", "r²SCAN single point with band energies, 3 runs (15 atoms, 49 k-points): from 15 s (bands at 4 k-points) to 17 s (bands at 6 k-points) on 4 vCPUs (AMD EPYC), summing to 48 s.", "r²SCAN+SOC single point with band energies, 4 runs (15 atoms, 49 k-points): from 15 s (bands at 7 k-points) to 34 s (bands at 49 k-points) on 16 vCPUs (AMD EPYC), summing to 90 s.", "r²SCAN+SOC single point with band energies (15 atoms, 49 k-points, bands at 226 k-points): 3.7 min on 16 vCPUs (Intel Xeon).", "BoltzTraP2, band interpolation and Boltzmann transport, 3 runs (15 atoms, 16 bands): from 12 s (155 irreducible k-points) to 21 s (278 irreducible k-points) on 4 vCPUs (AMD EPYC), summing to 51 s.", "Together these used 94 vCPU-minutes."]}}